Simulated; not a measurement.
{"formula": "BaO", "space_group": "Fm-3m", "property": "point defect", "of": {"defect": "interstitial H"}, "method": {"name": "r²SCAN supercell at one k-point, searched from several starting structures in PBEsol, relaxed in VASP, given its energies by single points in our DFT code, corrected for its size, and set against HSE06's band edges", "program": "VASP 6.6.1 for the supercells' structures, with our DFT code for their energies, our DFT code for the band edges and the permittivity, and pydefect 0.10.1 for the correction", "known_error": "Hydrogen's levels were 0.07 eV from measured ones on average in eight semiconductors, though in wide gaps it came out deep where a shallow state is also seen; formation energies were 0.5 eV off for Schottky and Frenkel pairs, nearly all in halides, and a like calculation of neutral oxygen vacancies was 0.8 eV off. All those tests but the oxygen vacancies' had VASP's energies for the supercells, and not our DFT code's. The cells weren't relaxed again in our DFT code, which would usually change the energies only slightly."}, "notes": ["Charges from +1 to −1 were calculated, in a supercell of 54 atoms whose images lie 11.8 Å apart. There, at one mean-value k-point, away from Γ, VASP relaxed nine defect structures with PBEsol, and then, with r²SCAN, the best at each charge that the defect held. A relaxation stops, often at its first step in the second functional, once it is predicted to gain under 4 meV more in the first or 8 meV in the second, and that gain is counted. One that runs out of steps may have up to 50 meV left. The size correction (after Kumagai and Oba) uses a static permittivity of 59.", "The remaining notes are on the crystal's structure and ground state.", "The gap in r²SCAN is typically 20 to 30% too narrow, by our tests."], "caution": "Some of these results are doubtful; see the notes after them.", "values": {"host_band_gap_eV": 3.32, "stable_charges": [1, -1], "transition_levels": [{"charges": "+1/-1", "above_valence_band_eV": 2.73, "below_conduction_band_eV": 0.59}], "formation_energy_with_fermi_level_at_valence_band_top_eV": {"+1": -1.29, "-1": 4.18}, "formation_energy_with_fermi_level_in_mid_gap_eV": 0.38, "growth_for_these_energies": {"favours_the_defect": "most", "chemical_potentials_from_elements_at_0_K_eV": {"H": -0.71}, "in_equilibrium_with": ["H₂ gas at 1000 K and 1 bar"]}}, "structure": {"cell": {"a": 5.544}, "sites": [["Ba", "4a", 0, 0, 0], ["O", "4b", 0.5, 0.5, 0.5]], "relaxed_in": "r²SCAN", "starting_structure": "a measured one from the Crystallography Open Database"}, "ground_state": {"method": "r²SCAN", "program": "our DFT code", "energy_above_hull_meV_per_atom": 0, "magnetic_order": "none"}, "notes_on_the_results": {"notes": ["Aligned by the mean electrostatic potential, HSE06's valence-band top lies 0.71 eV below r²SCAN's, and its conduction-band bottom 0.29 eV above r²SCAN's, whose gap is 2.32 eV with the supercell's settings. Unless it is said below, a deep level stays put while those edges move, so its depth changes by that edge's shift.", "The formation energies and levels are from single points in our DFT code with r²SCAN, at the same k-point, on the structures that VASP relaxed: the perfect cell's and the defect's at charges of +1, 0 and −1. The elements' energies are our DFT code's too, as the chemical potentials are. The structures, the spins and the orbitals that decide which states count are VASP's. So are r²SCAN's own gap and band edges above.", "The level (+1/−1) takes more than one electron at once (negative U), and there the charge 0 lies 0.59 eV higher by a hydrogen-like estimate.", "At a charge of +1, it has 1 O at 0.96 Å. At a charge of −1, it has 4 Ba at 2.36 Å and 4 O at 2.65 Å.", "H₂ is taken as no richer than at 1000 K and 1 bar, and all else is at 0 K. Steam and hydrogen's other gaseous compounds are counted only as solids at 0 K, so in a crystal that hydrogen reduces easily the true formation energy is higher. With the Fermi level less than 1.29 eV above the valence-band top its energy is below zero, so it would form until it had pushed the Fermi level back.", "Only the nearest neighbours are listed, so longer bonds may be left out. HSE06 often makes so wide a gap too narrow, by a few tenths of an eV or, in the widest, by over 2 eV, so levels may lie further from one edge or both than is given, and one just inside the true gap may be missed. The edges' error also passes into the formation energies of charged states, and of those with a shallow or localised carrier."]}, "run_times": {"this_property": ["Our DFT code, r²SCAN single point, 5 runs: from 3 s (2 atoms, 6×6×6 k-mesh) to 24 s (55 atoms, 1 k-point, spin-polarised) on 4 vCPUs (Intel Xeon), summing to 57 s.", "Our DFT code, HSE06 single point (2 atoms, 6×6×6 k-mesh): 3 s on 16 vCPUs (AMD EPYC).", "Our DFT code, r²SCAN single point with band energies (2 atoms, 432 k-points, bands at 4 k-points): 3 s on 4 vCPUs (Intel Xeon).", "Our DFT code, r²SCAN DFPT Γ-point phonons, permittivity and Born charges with their ground state (2 atoms, 7×7×7 k-mesh, further k-points of its own for the field's response): 7 s on 4 vCPUs (Intel Xeon).", "pydefect, finite-size charge corrections, 12 runs: 1 to 2 s each on 4 vCPUs (AMD EPYC), summing to 19 s.", "Its runs, timed or not, include those on the perfect crystal, and any on an element, but not those behind its hull of competing phases."]}}